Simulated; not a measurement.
{"formula": "Na3VP3O9N", "space_group": "P2_13", "property": "a calculation that gave no result", "of": {"calculation": "magnetocrystalline anisotropy", "settings": {"functional": "r2SCAN", "self-consistent": false}}, "method": {"name": "magnetocrystalline anisotropy, for the crystal as relaxed in r²SCAN+U (U = 1 eV on V)", "program": "dft"}, "notes": ["The remaining notes are on the crystal's structure and ground state.", "In our tests on oxides, the gap in r²SCAN with a U missed measured ones by 0.5 eV on average, and was about as often too wide as too narrow.", "r²SCAN+U can choose the wrong magnetic order, or give one to a crystal that really has none."], "caution": "The crystal's structure or ground state is in some doubt; see the notes after the results.", "structure": {"cell": {"a": 9.423}, "sites": [["Na", "4a", 0.0088, 0.0088, 0.0088], ["Na", "4a", 0.392, 0.392, 0.392], ["Na", "4a", 0.8016, 0.8016, 0.8016], ["V", "4a", 0.5798, 0.5798, 0.5798], ["P", "12b", 0.0834, 0.245, 0.3325], ["O", "12b", 0.0002, 0.1113, 0.372], ["O", "12b", 0.0226, 0.8532, 0.2272], ["O", "12b", 0.0485, 0.8317, 0.8087], ["N", "4a", 0.1966, 0.1966, 0.1966]], "relaxed_in": "r²SCAN+U (U = 1 eV on V)", "starting_structure": "a measured one from the Crystallography Open Database"}, "ground_state": {"method": "r²SCAN+U", "program": "dft", "energy_above_hull_meV_per_atom": 0, "magnetic_order": "ferromagnetic", "kind_of_order_is_decided_in_this_method": false}, "notes_on_the_results": {"notes": ["No orbital moments are given, since the spins' response to spin–orbit coupling comes out unstable. By its cubic symmetry the crystal has no anisotropy of second order. An unstable response may be the method's fault, or the calculated collinear order may be no minimum.", "The remaining notes are on the crystal's structure and ground state.", "The magnetic order is undecided, since the lowest states are too close to rank with confidence.", "The gap depends on the order: in r²SCAN+U and on the same k-points, another state, with opposed spins and no net moment, has a gap that is 0.07 eV wider."]}, "run_times": {"this_calculation": ["r²SCAN single point with force-theorem magnetic anisotropy, stopped by an error, 3 runs (68 atoms, 3×3×3 k-mesh, spin-polarised): 5.4 to 9.5 min each on 16 vCPUs (Intel Xeon), summing to 21 min."]}}